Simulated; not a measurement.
{"formula": "PtSb", "space_group": "P6_3/mmc", "property": "Mössbauer parameters", "of": {"nucleus": "121Sb"}, "method": {"name": "r²SCAN", "program": "dft", "known_error": "In our tests its isomer shifts missed 16 measured ones by 0.5 mm/s on average, and its quadrupole couplings missed 83 measured ones of various elements, three of them Sb's, by 10% in the median."}, "notes": ["The parameters are for atoms at rest. The coupling is eQVzz, for a tabulated quadrupole moment Q of −543 mb (Stone, IAEA, INDC(NDS)-0833, 2021).", "The isomer shift is against InSb, from the density at the nucleus by a straight line that is fitted to measured shifts. In our tests that line put InSb itself at +0.47 mm/s, and not at zero. How well it ranks similar crystals hasn't been tested.", "Spin–orbit coupling is left out, which can move the gradients at and beside Pt and Sb. In our tests it moved some heavy elements' by next to nothing, and Bi's in Bi₂Se₃ by over half."], "structure": {"cell": {"a": 4.179, "c": 5.528}, "sites": [["Pt", "2a", 0, 0, 0], ["Sb", "2c", "1/3", "2/3", 0.25]], "relaxed_in": "r²SCAN", "starting_structure": "a measured one from the Crystallography Open Database"}, "values": {"sites": {"Sb": {"isomer_shift_mm_per_s": -0.7, "quadrupole_coupling_mm_per_s": -0.62, "Vzz_1e21_V_per_m2": 1.41, "asymmetry": 0, "Vzz_axis": "along c"}}}, "ground_state": {"method": "r²SCAN", "program": "dft", "energy_above_hull_meV_per_atom": 12, "magnetic_order": "none"}, "notes_on_the_results": {"notes": ["By Löwdin's projections, Sb's valence shell holds 1.75 s and 3.24 p electrons, of which the p orbital along the axis of Vzz holds 1.07 electrons, and the two across it 1.08 each on average. These counts move charge from anions to cations, so they compare only between sites with like neighbours, and to about 0.03 electron. So small an imbalance says little about the gradient. In a few test crystals an s electron was worth about −19 mm/s of shift, and a p electron +1."]}, "run_times": {"this_property": ["r²SCAN single point with electric field gradients (4 atoms, 14,580 k-points): 13 s on 16 vCPUs (Intel Xeon).", "r²SCAN single point with electric field gradients (4 atoms, 6,000 k-points): 11 s on 4 vCPUs (AMD EPYC).", "r²SCAN single point (4 atoms, 3,072 k-points): 11 s on 4 vCPUs (AMD EPYC).", "Together these used 4.9 vCPU-minutes."]}}